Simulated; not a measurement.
{"formula": "LaMnRu", "space_group": "Imma", "property": "Mössbauer parameters", "of": {"nucleus": "99Ru"}, "method": {"name": "r²SCAN", "program": "dft", "known_error": "In our tests its isomer shifts missed 11 measured ones by 0.06 mm/s on average, of a range of 1.9."}, "notes": ["The parameters are for atoms at rest. Velocities are for the γ ray of 89.4 keV. The coupling is eQVzz, for the excited level's tabulated quadrupole moment Q of +231 mb (Stone, IAEA, INDC(NDS)-0833, 2021).", "The hyperfine field rests on the calculated magnetic order, leaves out its orbital and dipolar parts, which can be as large, and isn't given as a value. In our tests on two oxides, with parallel spins, it was 0.9 and 2.9 times the measured one.", "The isomer shift is against Ru metal, from the density at the nucleus by a straight line that is fitted to the measured shifts of 11 sites. Four of those are complex ions, which we calculated in salts of our own choice. We haven't compared this nucleus's calculated couplings with measured ones.", "The gradients are those of the magnetic state, whose order, uneven filling of the orbitals or slight distortion can give a site a gradient or an asymmetry that the structure's symmetry forbids.", "The remaining notes are on the crystal's structure and ground state.", "r²SCAN can give a metal moments that are too large, or that the real one lacks, and can choose the wrong order.", "r²SCAN's large moments on Mn made several metals' volumes over 5% too large in our tests."], "caution": "The crystal's structure or ground state is in some doubt; see the notes after the results.", "structure": {"cell": {"a": 6.021, "b": 5.868, "c": 6.826}, "sites": [["La", "4e", 0, 0.25, 0.6609], ["Mn", "4c", 0.25, 0.25, 0.25], ["Ru", "4a", 0, 0, 0]], "relaxed_in": "r²SCAN", "starting_structure": "a calculated one from the Alexandria database"}, "values": {"sites": {"Ru": {"isomer_shift_mm_per_s": -0.09, "quadrupole_coupling_mm_per_s": 1.18, "Vzz_1e21_V_per_m2": 15.2, "asymmetry": 0.27, "Vzz_axis": "towards a neighbouring La", "contact_hyperfine_field_T": null}}}, "ground_state": {"method": "r²SCAN", "program": "dft", "energy_above_hull_meV_per_atom": 72, "magnetic_order": "antiferromagnetic", "kind_of_order_is_decided_in_this_method": false}, "notes_on_the_results": {"notes": ["At Ru the calculation gives a contact hyperfine field of zero.", "By Löwdin's projections, Ru's d orbitals hold 7.53 electrons, and dxy + dx²−y² − (dxz + dyz)/2 − dz² is −0.04, with z along the axis of Vzz. These counts move charge from anions to cations, so they compare only between sites with like neighbours, and to about 0.03 electron. A positive imbalance makes Vzz more positive, but uneven p orbitals, which aren't counted, often outweigh it.", "The remaining notes are on the crystal's structure and ground state.", "The magnetic order is undecided, since the lowest states are too close to rank with confidence."]}, "run_times": {"this_property": ["r²SCAN single point with electric field gradients, 2 runs (6 atoms, spin-polarised): 2.2 min (1,536 k-points) and 2.4 min (15×15×15 k-mesh) on 16 vCPUs (Intel Xeon).", "r²SCAN single point (6 atoms, 9×9×9 k-mesh, spin-polarised): 69 s on 16 vCPUs (Intel Xeon).", "Together these used 92 vCPU-minutes."]}}